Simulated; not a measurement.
{"formula": "K3GdF6", "space_group": "P2_1/c", "property": "the phonon spectrum, its stability, and the vibrational entropy and zero-point energy", "method": {"name": "harmonic phonons, starting from the crystal as relaxed in r²SCAN", "program": "dft", "settings": {"functional": "r2SCAN"}, "run_in": "r²SCAN", "as_run": ["Harmonic phonons with r²SCAN, by frozen waves at 8 distinct wavevectors, interpolated by phonopy from a superlattice that is at least 12 Å across. The LO–TO splitting is from Born charges and ε∞ found by perturbation theory with PBEsol, on the crystal as relaxed in that."], "by_quantity": ["highest phonon at Γ without LO–TO splitting: r²SCAN, harmonic"], "in_general": "Force constants come from frozen waves, after relaxing the crystal again if the functional is another, and the LO–TO splitting from Born charges. Anharmonicity is left out, so a structure that heat keeps stable can have imaginary modes. Soft modes depend strongly on the cell, and therefore on the functional. Nine in ten simple crystals' entropies lie within 6% of measured ones (76 tests; CRC Handbook; Robie and Hemingway, 1995). The DFT code gives the forces and Born charges. Our own scripts find the force constants and frequencies at the calculated wavevectors. phonopy interpolates between them, and the scripts sum over its modes."}, "notes": ["Dispersion: every mode's frequency in cm⁻¹ along three lines from Γ, in the reciprocal axes of the conventional cell, up to the wave that doubles the primitive cell. A point with * is interpolated. At ζ = 0 the modes have the field of a long wave along that line."], "caution": "Some of these results are doubtful; see the notes after them.", "values": {"has_no_imaginary_phonon_by_r²SCAN": null, "lowest_optical_phonon_at_Γ_(negative_if_imaginary)_by_r²SCAN_in_cm⁻¹": 26, "highest_phonon_at_Γ_without_the_LO_shift_by_r²SCAN_in_cm⁻¹": 459, "lowest_phonon_among_the_waves_that_double_the_cell_(negative_if_imaginary)_by_r²SCAN_in_cm⁻¹": -9, "most_imaginary_phonon_(negative_or_0_if_there_is_none)_by_r²SCAN_in_cm⁻¹": null, "top_of_the_phonon_spectrum_by_r²SCAN_in_cm⁻¹": 461, "mean_phonon_frequency_by_r²SCAN_in_cm⁻¹": null, "ratio_of_the_lowest_phonon_gap's_upper_edge_to_its_lower_(1_if_there_is_no_gap)_by_r²SCAN": null, "zero-point_energy_by_r²SCAN_in_meV_per_atom": null, "vibrational_entropy_at_298_K_by_r²SCAN_in_J/(K·mol_of_atoms)": null, "harmonic_heat_capacity_at_298_K_by_r²SCAN_in_J/(K·mol_of_atoms)": null}, "structure": {"cell": {"a": 6.335, "b": 6.612, "c": 10.871, "beta": 124.03}, "sites": [["K", "2a", 0, 0, 0], ["K", "4e", 0.2208, 0.0566, 0.7422], ["Gd", "2d", 0.5, 0, 0.5], ["F", "4e", 0.1645, 0.1798, 0.4474], ["F", "4e", 0.2467, 0.7296, 0.4203], ["F", "4e", 0.3984, 0.0671, 0.2728]], "relaxed_in": "r²SCAN", "starting_structure": "a calculated one from the Materials Project"}, "notes_on_the_results": {"notes": ["Harmonic phonons with r²SCAN, by frozen waves at 8 distinct wavevectors, interpolated by phonopy from a superlattice that is at least 12 Å across. The LO–TO splitting is from Born charges and ε∞ found by perturbation theory with PBEsol, on the crystal as relaxed in that.", "Stability: not settled. The lowest mode is 9i cm⁻¹ at q = (1/2, 0, 0). That is within the calculation's noise of zero. It has 72% of its kinetic energy on F and 28% on K. F moves furthest. Here q is in the reciprocal axes of the conventional cell.", "At Γ the optical modes are at 26, 33, 49, 53, 62, 68, 72, 75, 83, 88, 100, 101, 103, 104, 106, 106, 117, 118, 125, 132, 132, 132, 144, 145, 147, 150, 154, 155, 157, 163, 166, 172, 182, 183, 192, 197, 204, 206, 211, 212, 213, 214, 218, 231, 235, 343, 347, 349, 357, 364, 366, 368, 370, 378, 392, 456 and 459 cm⁻¹. That is without the field of a longitudinal wave, which raises no mode above the highest. The whole spectrum's top is 461 cm⁻¹.", "On the zone's boundary, where a wave doubles the cell, the lowest mode at each point is 9i cm⁻¹ at q = (1/2, 0, 0), 19 cm⁻¹ at q = (1/2, 1/2, 1/2), 28 cm⁻¹ at q = (0, 0, 1/2), 29 cm⁻¹ at q = (1/2, 0, 1/2), 29 cm⁻¹ at q = (0, 1/2, 1/2), 33 cm⁻¹ at q = (0, 1/2, 0) and 34 cm⁻¹ at q = (1/2, 1/2, 0).", "The following don't count as values, since they need every mode to be real, which is in doubt. With every imaginary mode taken as a real one of the same size, the sums over the zone give a mean frequency of 184 cm⁻¹, a zero-point energy of 34.1 meV per atom, and at 298 K an entropy of 34.6 and a heat capacity of 22.9 J/(K·mol of atoms). The lowest gap in the spectrum runs from 249 to 343 cm⁻¹.", "Along (ζ, 0, 0), ζ = 0: 0 (×3), 26, 35, 49, 53, 62, 68, 72, 75, 83, 90, 100, 101, 103, 104, 106, 115, 117, 118, 129, 132, 132, 132, 145, 145, 147, 154, 155, 157, 158, 163, 166, 172, 182, 183, 192, 203, 204, 211, 212, 213, 214, 218, 231, 235, 243, 347, 347, 355, 357, 364, 366, 368, 378, 392, 437, 456, 459; ζ = 1/4*: 20, 28, 33, 41, 42, 47, 53, 56, 69, 72, 76, 79, 84, 95, 97, 99, 102, 103, 114, 117, 120, 127, 129, 135 (×2), 139, 150, 152, 155, 157, 159, 161, 165, 171, 172, 184, 186, 191, 198, 200, 201, 206, 207, 210, 226, 232, 242, 245, 348, 349, 350, 359, 360, 367, 371, 373, 403, 429, 459, 460; ζ = 1/2: 9i, 32, 45, 46, 47, 50, 52, 53, 62, 64, 80, 80, 88, 97, 98, 98, 102, 109, 115, 118, 118, 123, 129, 137, 137, 140, 144, 148, 151, 154, 163, 167, 167, 168, 178, 185, 187, 190, 194, 195, 199, 204, 204, 209, 225, 233, 249, 249, 347, 348, 350, 360, 360, 362, 373 (×2), 413, 422, 460, 461.", "Along (0, ζ, 0), ζ = 0: 0 (×3), 31, 33, 49, 53, 62, 68, 72, 78, 85, 88, 100, 101, 104, 105, 106, 108, 118, 118, 125, 132, 132 (×2), 144, 145, 147, 150, 154, 155, 157, 163, 169, 173, 182, 192, 197, 204, 206, 211, 211, 212, 214, 218, 222, 235, 235, 343, 349, 357, 361, 366, 368, 370, 377, 392, 432, 456, 459; ζ = 1/4*: 24, 25, 35, 41, 45, 51, 52, 61, 65, 69, 77, 77, 86, 92, 98, 104, 105, 109, 110, 117, 121, 126, 127, 129, 136, 138, 147, 148, 154, 160, 162, 164, 165, 168, 174, 180, 187, 188, 200, 202, 204, 210, 211, 213, 222, 226, 236, 240, 346, 352, 355, 359, 363, 368, 374, 376, 399, 427, 458, 459; ζ = 1/2: 33 (×2), 36 (×2), 53 (×2), 62 (×2), 69 (×2), 74 (×2), 89 (×2), 95 (×2), 108 (×2), 112 (×2), 121 (×2), 134 (×2), 142 (×2), 149 (×2), 155 (×2), 159 (×2), 172 (×2), 178 (×2), 181 (×2), 197 (×2), 204 (×2), 212 (×2), 229 (×2), 239 (×2), 350 (×2), 356 (×2), 366 (×2), 374 (×2), 414 (×2), 459 (×2).", "Along (0, 0, ζ), ζ = 0: 0 (×3), 26, 49, 53, 53, 62, 72, 75, 81, 83, 88, 100, 101, 103, 104, 106, 109, 117, 118, 131, 132, 132, 137, 144, 145, 147, 153, 154, 155, 157, 164, 166, 172, 183, 192, 194, 200, 204, 211, 212, 213, 214, 218, 226, 231, 235, 347, 347, 357, 364, 366, 366, 368, 378, 392, 424, 456, 459; ζ = 1/4*: 15, 18, 28, 34, 41, 45, 48, 65, 68, 77, 81, 86, 94, 94, 102, 104, 107, 110, 113, 116, 119, 122, 133, 133, 136, 140, 143, 145, 150, 153, 160, 165, 166, 168, 172, 183, 190, 192, 195, 208, 209, 213, 214, 216, 217, 227, 230, 233, 347, 348, 357, 362, 366, 366, 369, 374, 401, 421, 457, 459; ζ = 1/2: 28 (×2), 35 (×2), 38 (×2), 56 (×2), 71 (×2), 81 (×2), 101 (×2), 107 (×2), 112 (×2), 114 (×2), 119 (×2), 126 (×2), 135 (×2), 142 (×2), 153 (×2), 163 (×2), 169 (×2), 182 (×2), 186 (×2), 201 (×2), 212 (×2), 216 (×2), 225 (×2), 229 (×2), 348 (×2), 359 (×2), 366 (×2), 371 (×2), 413 (×2), 458 (×2)."], "on_the_method": {"caveats": ["Stability: not settled.", "The following don't count as values, since they need every mode to be real, which is in doubt. With every imaginary mode taken as a real one of the same size, the sums over the zone give a mean frequency of 184 cm⁻¹, a zero-point energy of 34.1 meV per atom, and at 298 K an entropy of 34.6 and a heat capacity of 22.9 J/(K·mol of atoms)."]}}, "run_times": {"this_calculation": ["r²SCAN single point (20 atoms, 32 k-points, spin-polarised): 25 s on 4 vCPUs (AMD EPYC).", "r²SCAN single point, 145 runs (spin-polarised): from 10 s (20 atoms, 32 k-points) to 1.9 min (40 atoms, 16 k-points) on 16 vCPUs, summing to 65 min.", "PBEsol single point (20 atoms, 24 k-points, spin-polarised): 11 s on 4 vCPUs (AMD EPYC).", "PBEsol single point (20 atoms, 96 k-points, spin-polarised): 10 s on 16 vCPUs (AMD EPYC).", "PBEsol relaxation (20 atoms, 24 k-points, spin-polarised, 4 steps): 7 s on 16 vCPUs (AMD EPYC).", "PBEsol single point with band energies, 2 runs (20 atoms, 96 k-points, spin-polarised): 14 s (bands at 39 k-points) and 16 s (bands at 86 k-points) on 16 vCPUs (AMD EPYC).", "PBEsol DFPT permittivity and Born charges with their ground state (20 atoms, 24 k-points, spin-polarised): 70 s on 16 vCPUs (AMD EPYC).", "phonopy, phonon spectrum and thermal properties from given force constants (20 atoms): 12 s on 4 vCPUs (Intel Xeon).", "phonopy, phonon dispersion from given force constants (20 atoms): 1 s on 4 vCPUs (Intel Xeon).", "Together these used 18 vCPU-hours."]}}